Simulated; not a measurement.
{"formula": "MgTi3V5O16", "space_group": "P1", "property": "band gap", "method": {"name": "HSE06, without phonons or spin–orbit coupling", "program": "dft", "known_error": "In our tests on seven magnetic oxides of Ti or V, HSE06's gap was 0.9 to 2.2 eV wider than the measured one."}, "notes": ["The least direct gap is taken within one spin.", "HSE06 can hold up moments and open a false gap in a compound that is really a metal, as many with one d electron or a mixed valence are.", "Coordinates of k are in the reciprocal axes of the conventional cell.", "The remaining notes are on the crystal's structure and ground state.", "r²SCAN+U can choose the wrong magnetic order, or give one to a crystal that really has none."], "values": {"band_gap_eV": 1.04, "gap_type": "indirect", "valence_top_at": "zone-boundary point k = (0.5, −0.5, 0.5)", "conduction_bottom_at": "zone-boundary point k = (0, 0, 0.5)", "least_direct_gap_eV": 1.27, "least_direct_gap_at": "zone-boundary point k = (0, 0, 0.5)", "sizes_of_the_largest_moments_within_atomic_spheres_μB": {"V": 1.45}}, "structure": {"cell": {"a": 5.869, "b": 5.873, "c": 9.104, "alpha": 90.95, "beta": 89.69, "gamma": 119.61}, "sites": [["Mg", "1a", 0.0007, 0.0003, 0.0042], ["Ti", "1a", 0.3284, 0.161, 0.6688], ["Ti", "1a", 0.504, 0.5095, 0.17], ["Ti", "1a", 0.8081, 0.6731, 0.6619], ["V", "1a", 0.0014, 0.0165, 0.406], ["V", "1a", 0.3131, 0.6647, 0.8873], ["V", "1a", 0.5003, 0.0123, 0.1881], ["V", "1a", 0.8249, 0.1673, 0.6838], ["V", "1a", 0.9998, 0.5095, 0.19], ["O", "1a", 0.0018, 0.9935, 0.7923], ["O", "1a", 0.0159, 0.5081, 0.7907], ["O", "1a", 0.1371, 0.8581, 0.5476], ["O", "1a", 0.1374, 0.2855, 0.5524], ["O", "1a", 0.1889, 0.3775, 0.0481], ["O", "1a", 0.1913, 0.814, 0.0514], ["O", "1a", 0.3356, 0.1611, 0.2795], ["O", "1a", 0.3435, 0.6688, 0.2832], ["O", "1a", 0.4918, 0.9924, 0.786], ["O", "1a", 0.4935, 0.5116, 0.7852], ["O", "1a", 0.625, 0.8142, 0.0481], ["O", "1a", 0.6583, 0.339, 0.5728], ["O", "1a", 0.674, 0.3339, 0.0762], ["O", "1a", 0.7035, 0.8602, 0.5494], ["O", "1a", 0.8489, 0.6806, 0.2788], ["O", "1a", 0.8467, 0.1687, 0.2774]], "relaxed_in": "r²SCAN+U (U = 1.4 eV on Ti and 1 eV on V)", "starting_structure": "a calculated one from the Alexandria database"}, "ground_state": {"method": "r²SCAN+U", "program": "dft", "energy_above_hull_meV_per_atom": 80, "band_gap_eV": 0.25, "magnetic_order": "ferromagnetic"}, "notes_on_the_results": {"notes": ["Both edges belong to the majority spin."]}, "run_times": {"this_property": ["HSE06 single point with band energies, 2 runs (25 atoms, 32 k-points, spin-polarised): 2.2 min (bands at 5 k-points) and 2.4 min (bands at 7 k-points) on 16 vCPUs (AMD EPYC)."]}}